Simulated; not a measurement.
{"formula": "Rb3NpPu2S6", "space_group": "C2/m", "property": "Bader charges", "method": {"name": "r²SCAN+rVV10, with Bader's analysis of the density", "program": "our DFT code", "known_error": "In our tests on over 100 crystals, our DFT code's and VASP's mean charges of an element differed by 0.01 e in the median, and by about 0.3 e at most, in perchlorates, where our DFT code's match a calculation with all the electrons."}, "notes": ["A Bader charge is not an oxidation state: in a salt it's usually smaller, and in an alloy it also counts how the atoms share the space.", "Our own script averages the atoms' charges, and gives any maximum of the density on a bond between two like atoms of a non-metal or metalloid to those atoms.", "The values leave out spin–orbit coupling.", "The remaining notes are on the crystal's structure and ground state.", "A partly filled 5f shell has several states in r²SCAN, and a calculation can end in one that is up to 0.1 eV per atom above the lowest, with another gap and another ranking of the magnetic orders.", "The ground state's moments on neptunium and plutonium are the spins alone, without the orbital moments that spin–orbit coupling brings. The real moments on neptunium and plutonium, and their order, may be quite different, or they may vanish.", "r²SCAN puts the filled 5f levels of neptunium and plutonium too high and the empty ones too low, so the real gap may be much wider than r²SCAN's.", "r²SCAN+rVV10 can choose the wrong magnetic order, or give one to a crystal that really has none."], "caution": "The crystal's structure or ground state is in some doubt; see the notes after the results.", "structure": {"cell": {"a": 7.235, "b": 12.456, "c": 7.953, "beta": 107.68}, "sites": [["Rb", "2a", 0, 0, 0], ["Rb", "4g", 0, 0.3337, 0], ["Np", "2d", 0, 0.5, 0.5], ["Pu", "4h", 0, 0.1667, 0.5], ["S", "4i", 0.2313, 0, 0.695], ["S", "8j", 0.2317, 0.3334, 0.6963]], "relaxed_in": "r²SCAN+rVV10", "starting_structure": "a calculated one from the Alexandria database"}, "values": {"mean_charges_e": {"Rb": 0.8, "Np": 1.9, "Pu": 1.82, "S": -1.32}, "mean_basin_volumes_Å3": {"Rb": 27.8, "Np": 21.3, "Pu": 21.0, "S": 32.5}}, "ground_state": {"method": "r²SCAN+rVV10", "program": "our DFT code", "energy_above_hull_meV_per_atom": 0, "magnetic_order": "ferromagnetic", "kind_of_order_is_decided_in_this_method": false}, "notes_on_the_results": {"notes": ["The remaining notes are on the crystal's structure and ground state.", "The magnetic order is undecided, since an order that lay near or below parallel spins in rougher runs has no final run on this structure."]}, "run_times": {"this_property": ["Our DFT code, r²SCAN+rVV10 single point with Bader charges, with its SCF unconverged (24 atoms, 90 k-points, spin-polarised): 12 min on 16 vCPUs (Intel Xeon).", "Our DFT code, r²SCAN+rVV10 single point with Bader charges (24 atoms, 90 k-points, spin-polarised): 35 min on 32 vCPUs (Intel Xeon).", "Together these used 22 vCPU-hours."]}}